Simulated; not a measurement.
{"film": "amorphous In–Ga–Zn oxide (In:Ga:Zn = 1:1:4)", "defect": "one added H", "method": "Plane-wave PAW DFT in VASP 6.6.1, with the potentials In_d, Ga_d_GW, Zn, O and H, at 450 eV, in a periodic amorphous cell of about 72 metal atoms, made self-consistent at the one k-point (¼, ¼, ¼). Each run begins with a rough one in PBEsol, which in a charged cell gives a BRMIX warning, as it starts from neutral atoms. Every run is a single point at a structure that r²SCAN relaxed in our DFT code, in a cell that a learned potential had quenched. A defect's structure is a minimum from a search about one site. It needn't be the lowest there, nor its charge the stable one. The cell has one defect for about 100 O, and a uniform background cancels any charge. Its O are matched to the perfect film's by the least movement, which also names any vacant site, and a distance from the defect is from the nearest of that site and its H. r²SCAN and LAK are meta-GGAs, and HSE06 is a screened hybrid. A hyperfine coupling, as ESR or ENDOR sees it, is between the cell's one unpaired electron and a nucleus, with the atoms at rest, scalar relativity and no spin–orbit coupling. It has an isotropic (Fermi contact) part and a dipolar one, and its principal values include both. The core's polarisation is included for O, and left out for the metals. The nuclear g-factors are 5.586 for ¹H, −0.758 for ¹⁷O, 1.231 for ¹¹⁵In, 1.344 for ⁶⁹Ga and 0.350 for ⁶⁷Zn, from PySCF's table. An atom's spin is that within its own sphere, so the atoms' spins add up to less than one, and H's small sphere holds only about 37% of a neutral H atom's. The spread is the share of the atoms over which the spin lies, by the participation ratio of their spins' sizes. The pattern's standard deviation is that in field of all the ESR lines together, resolved splittings included, from the couplings of all the cell's In, Ga and H, taken as those isotopes, over all directions, at a g of 2 and in a much greater field. It isn't one line's width, and where one nucleus gives most of it, ESR may see separate lines. In, Ga and Zn count as bonded to O within 2.65, 2.35 and 2.5 Å, and to H within 2.45, 2.2 and 2.25, and H to O within 1.3. Sites with no such form, which can be most of them, give no value. Two sites that lead to one form count once, and a quantity is over those that have it in all its methods.", "film's_making": "The film is modelled by 6 cubic, periodic and stoichiometric cells of 156 atoms, with no surface and no hydrogen of their own. A learned potential cooled each from a melt, at 10 K/ps from 1,900 to 700 K, at no pressure. 2 more of this film's cells were dropped for beginning to crystallise. r²SCAN relaxed the cells to zero pressure, though a cube keeps a shear stress of about 1 GPa, and aged them: it put a vacancy (neutral, and +2) or a proton at each O, or a hydride beside each metal atom, relaxed, undid that and relaxed again, and kept any form that was over 0.04 eV lower with no O–O or metal–metal bond. A wider search can still find lower ones. A sputtered or ALD film isn't made so, and its structure may differ.", "known_errors": "Such a form is almost never the stable one, and many sites have none. Of about 2,100, 99% lay over the mean of the two neighbouring charges in HSE06, and a neutral H atom by 1.7 to 3.2 eV. In eight small radicals in r²SCAN, each element's largest principal values were on average within 3% of those of PySCF with all electrons. In another, whose spin lies in a p orbital of O, r²SCAN's isotropic part there was 50% too large, and HSE06's 4%. At a Zn with spin in its d shell, the core's term that is left out can exceed the isotropic coupling. In six defects' cells in r²SCAN, four k-points moved the largest isotropic coupling by at most 3%, though in three the gap closed, so a larger cell, which wasn't tried, might not hold the electron so. LAK's and HSE06's values are at r²SCAN's structure, and would differ at their own. No second code has repeated a film.", "lab_check": "Against the largest principal values at ten nuclei, of interstitial Zn in ZnSe, H in CaF₂, muonium in MgO and the radicals ZnH, GaO and InO, HSE06's median miss was 5%, with eight within 30%, which passes our bars of 15% and three quarters. r²SCAN's was 5%, and LAK's 6%. But the only Ga and In among them, in GaO and InO, were 46 and 68% too small in HSE06, 30 and 44% in r²SCAN, and 10 and 12% in LAK. We found no measured coupling of a vacancy, or in a film.", "summary_of": "Hyperfine couplings", "density_g/cm³": 5.7, "cells": 5, "the standard deviation of the whole ESR pattern at charge 0 (with a neutral H atom or a hole on O), in mT": {"values": 8, "how_many_of_those_are_of_a_form_that": {"relaxes to another structure in HSE06, and ionises": 6}, "mean": {"r²SCAN": 15.2, "LAK": 14.8, "HSE06": 18.9}, "standard_deviation": {"r²SCAN": 4.7, "LAK": 3.7, "HSE06": 8.7}, "most": {"r²SCAN": 25.3, "LAK": 22.0, "HSE06": 39.9}}, "¹H's isotropic coupling at an H that isn't a hydroxyl's at charge 0 (with a neutral H atom or a hole on O), in MHz": {"values": 8, "how_many_of_those_are_of_a_form_that": {"relaxes to another structure in HSE06, and ionises": 6}, "mean": {"r²SCAN": 671, "LAK": 656, "HSE06": 792}, "standard_deviation": {"r²SCAN": 200, "LAK": 208, "HSE06": 160}, "least": {"r²SCAN": 405, "LAK": 368}}, "⁶⁷Zn's isotropic coupling at the metal with the most spin at charge 0 (with a neutral H atom or a hole on O), in MHz": {"values": 8, "how_many_of_those_are_of_a_form_that": {"relaxes to another structure in HSE06, and ionises": 6}, "mean": {"r²SCAN": -44, "LAK": -44, "HSE06": -52}, "standard_deviation": {"r²SCAN": 23, "LAK": 23, "HSE06": 28}, "most": {"r²SCAN": 7, "LAK": 7, "HSE06": 9}}}